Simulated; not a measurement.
{"film": "amorphous In–Ga–Zn oxide (In:Ga:Zn = 2:3:1)", "defect": "two H in an oxygen vacancy", "method": "Plane-wave PAW DFT in VASP 6.6.1, with the potentials In_d, Ga_d_GW, Zn, O and H, at 450 eV, in a periodic amorphous cell of about 72 metal atoms, made self-consistent at the one k-point (¼, ¼, ¼). Each run begins with a rough one in PBEsol, which in a charged cell gives a BRMIX warning, as it starts from neutral atoms. Every run is a single point at a structure that r²SCAN relaxed in our DFT code, in a cell that a learned potential had quenched. A defect's structure is a minimum from a search about one site. It needn't be the lowest there, nor its charge the stable one. The cell has one defect for about 100 O, and a uniform background cancels any charge. Its O are matched to the perfect film's by the least movement, which also names any vacant site, and a distance from the defect is from the nearest of that site and its H. r²SCAN and LAK are meta-GGAs, and HSE06 is a screened hybrid. A quadrupole coupling, as NMR sees it, is C_Q = eQV_zz/h, where V_zz is the largest principal value in size of the electric field gradient at the nucleus, with the atoms at rest and no spin. η is that tensor's asymmetry, from 0 to 1, and near 1 the sign of C_Q means little. Q is 2.85783 for ²H, −25.58 for ¹⁷O, 772 for ¹¹⁵In, 107 for ⁷¹Ga and 122 for ⁶⁷Zn, in mb (Pyykkö, Mol. Phys. 116, 1328, 2018), the last good to 8%. The cores are frozen, so their polarisation is left out. The atoms described are any H, any hydroxyl's O, the nearest metal to any H on metal and, where electrons are trapped, the nearby metal or pair of metals whose spheres gain most s electrons in r²SCAN. Beside an H, those must also match the metals that hold the electrons in our DFT code. If that leaves no O or no metal, the most changed one is added, which is that within 4 Å whose 1s level the defect moves most, up or down. In, Ga and Zn count as bonded to O within 2.65, 2.35 and 2.5 Å, and to H within 2.45, 2.2 and 2.25, and H to O within 1.3.", "film's_making": "The film is modelled by 8 cubic, periodic and stoichiometric cells of 174 atoms, with no surface and no hydrogen of their own. A learned potential cooled each from a melt, at 10 K/ps from 1,900 to 700 K, at no pressure. r²SCAN relaxed the cells to zero pressure, though a cube keeps a shear stress of about 1 GPa, and aged them: it put a vacancy (neutral, and +2) or a proton at each O, or a hydride beside each metal atom, relaxed, undid that and relaxed again, and kept any form that was over 0.04 eV lower with no O–O or metal–metal bond. A wider search can still find lower ones. A sputtered or ALD film isn't made so, and its structure may differ.", "known_errors": "Against PySCF's r²SCAN with all electrons in 11 small molecules, the gradients at In, Ga and Zn were on average 10 to 12% too small with the usual potentials, and 2 to 4% with semicore ones, which free the next s and p shells. With either they were about 4% too small at O, and 3% too large at H. In four cells of amorphous InGaZnO₄, semicore potentials raised In's by 10%, Ga's by 9% and Zn's by 4%. No value here is corrected for that. In five defects' cells with the usual potentials, a cutoff of 600 eV or four k-points moved an element's in r²SCAN by under 1% on average. No larger cell was tried, and no second code has repeated a film.", "lab_check": "Against seven measured couplings of Zn, Ga and O in crystalline oxides and hydroxides, r²SCAN's median miss was 20%, which misses our bar of 15%, LAK's 20% and HSE06's 18%. r²SCAN's were 20 to 26% too small at three Ga, 43% at the one Zn, and up to 17% too large at three O. With semicore potentials, which we tried afterwards, its median miss was 18%. We found none at In or H, or in a film.", "series": "Quadrupole couplings: pairs of H in oxygen vacancies in amorphous In–Ga–Zn oxide (In:Ga:Zn = 2:3:1)", "cell": {"name": "cell 8, site 137", "atoms_with_no_defect": "In24 Ga36 Zn12 O102", "side_Å": 12.92, "film's_density_g/cm³": 5.81}, "charge": "0", "hydrogen_is": "two H on metals", "metals_about_the_vacant_site_in_the_perfect_film": "In2Ga2", "atoms_within_4_Å_of_the_defect_or_described_below,_by_their_numbers_in_this_cell,_xyz_in_Å": "the vacant site: 0.28 -0.01 -1.39; H 173: 0.00 0.00 0.00; H 174: 0.56 -1.19 -1.82; Ga 55: -0.83 -1.73 -2.11; In 4: -1.56 0.84 -0.39; In 9: 2.46 -0.87 -0.88; O 112: 2.18 0.99 -1.79; O 150: 2.66 -1.89 -2.74; O 148: 0.33 -0.29 -4.07; Ga 26: 1.27 1.19 -3.34; Ga 49: 0.98 -1.21 2.03; In 1: 1.26 1.87 1.27; O 84: -0.80 2.33 0.84; O 76: 1.54 -2.13 0.56; O 77: -1.14 -2.88 -0.56; O 78: -2.30 -0.63 -1.98; O 152: -1.05 -3.16 -3.23; O 85: 0.96 0.42 2.75; O 136: -1.79 1.95 -2.21; O 99: 2.81 0.47 0.85; O 90: -2.89 -0.40 0.70; O 167: -0.86 -1.86 2.24; Ga 52: -2.11 -2.08 0.83; In 5: 0.68 -4.03 -0.01; In 22: 2.36 -1.17 -4.72; Ga 47: 2.86 -3.69 -2.56; O 108: 0.58 2.94 -3.43; O 123: 1.92 3.20 -0.24; O 169: 2.61 -4.20 -0.82; Ga 44: -0.88 3.56 -2.41; Ga 25: -0.45 -3.30 -4.93", "nuclei": [{"nucleus": "²H of atom 173", "is": "an H on metal", "neighbours_(and_how_many_O_each_metal_has)": "In at 1.82 Å (4 O); nearest O at 2.60 and 2.68 Å; H at 2.24 Å", "C_Q_MHz": {"r²SCAN": 0.047, "LAK": 0.049, "HSE06": 0.048}, "η": {"r²SCAN": 0.12, "LAK": 0.13, "HSE06": 0.11}}, {"nucleus": "²H of atom 174", "is": "an H on metal", "neighbours_(and_how_many_O_each_metal_has)": "Ga at 1.52 Å (3 O), In at 2.14 Å (5 O); nearest O at 2.40 and 2.44 Å; H at 2.24 Å", "C_Q_MHz": {"r²SCAN": 0.108, "LAK": 0.112, "HSE06": 0.109}, "η": {"r²SCAN": 0.06, "LAK": 0.06, "HSE06": 0.06}}, {"nucleus": "¹⁷O of atom 84", "is": "the most changed O within 4 Å", "neighbours_(and_how_many_O_each_metal_has)": "In at 2.08 Å (4 O), In at 2.10 Å (6 O), In at 2.15 Å (5 O)", "from_the_defect_Å": 2.6, "in_the_perfect_film": "In at 2.05 Å (5 O), In at 2.16 Å (5 O), In at 2.17 Å (6 O)", "moved_from_there_Å": 0.19, "in_the_perfect_film_in_r²SCAN": {"C_Q_MHz": 5.72, "η": 0.23}, "C_Q_MHz": {"r²SCAN": 4.89, "LAK": 4.5, "HSE06": 5.16}, "η": {"r²SCAN": 0.21, "LAK": 0.24, "HSE06": 0.19}}, {"nucleus": "¹¹⁵In of atom 4", "is": "the nearest metal to an H on metal", "neighbours": "O at 2.08, 2.12, 2.15 and 2.30 Å; H at 1.82 Å; nearest metal Ga at 3.18 Å", "from_the_defect_Å": 1.82, "in_the_perfect_film": "O at 2.05, 2.12, 2.14, 2.21 and 2.23 Å; nearest metal Ga at 3.03 Å", "moved_from_there_Å": 0.26, "in_the_perfect_film_in_r²SCAN": {"C_Q_MHz": 335, "η": 0.46}, "C_Q_MHz": {"r²SCAN": 136, "LAK": 134, "HSE06": 143}, "η": {"r²SCAN": 0.45, "LAK": 0.43, "HSE06": 0.48}}, {"nucleus": "⁷¹Ga of atom 55", "is": "the nearest metal to an H on metal", "neighbours": "O at 1.83, 1.84 and 1.95 Å; H at 1.52 Å; nearest metal In at 3.11 Å", "from_the_defect_Å": 1.52, "in_the_perfect_film": "O at 1.86, 1.87, 1.94, 2.03 and 2.09 Å; nearest metal In at 3.03 Å", "moved_from_there_Å": 0.4, "in_the_perfect_film_in_r²SCAN": {"C_Q_MHz": -19.8, "η": 0.54}, "C_Q_MHz": {"r²SCAN": 28.3, "LAK": 28.5, "HSE06": 29.2}, "η": {"r²SCAN": 0.91, "LAK": 0.9, "HSE06": 0.88}}], "other_atoms_within_4_Å": {"columns": "the atom (and its neighbours), its distance from the defect in Å, C_Q in MHz in the perfect film in r²SCAN, the same here in r²SCAN, LAK and HSE06, and η here in r²SCAN", "rows": ["In 9 (5 O and 1 H, was 6 O) 2.14 167 159 158 168 0.53", "O 112 (InGa2, was In2Ga2) 2.19 3.54 5.77 5.38 5.98 0.38", "O 150 (In2Ga) 2.40 4.56 5.78 5.35 6.03 0.20", "O 148 (In2Ga, was In2Ga2) 2.44 2.15 -3.60 -3.44 -3.72 0.92", "Ga 26 (4 O, was 5 O) 2.49 -7.1 14.4 14.4 -14.9 0.99", "Ga 49 (4 O) 2.56 -29.9 -34.6 -34.9 -36.1 0.18", "In 1 (5 O) 2.59 293 307 302 319 0.54", "O 76 (In2Ga) 2.68 5.52 5.58 5.21 5.80 0.20", "O 77 (In2Ga2) 2.71 2.91 -2.80 -2.69 -2.87 0.91", "O 78 (InGa2) 2.72 4.01 -4.58 -4.42 -4.70 0.89", "O 152 (InGa2) 2.91 5.37 5.55 5.19 5.78 0.39", "O 85 (In2Ga) 2.94 5.69 5.55 5.12 5.79 0.69", "O 136 (InGa2) 2.96 5.81 5.84 5.43 6.10 0.41", "O 99 (In2Ga) 2.97 4.80 4.48 4.23 4.64 0.81", "O 90 (In2Ga) 3.00 6.39 6.40 6.04 6.62 0.48", "O 167 (Ga2Zn2) 3.03 3.63 3.56 3.43 3.67 0.82", "Ga 52 (4 O) 3.08 11.5 13.0 13.0 13.4 0.77", "In 5 (5 O) 3.37 184 236 233 249 0.61", "In 22 (6 O) 3.41 -252 -188 -186 -200 0.83", "Ga 47 (4 O) 3.48 -7.4 -8.0 -8.0 -8.2 0.16", "O 108 (Ga3) 3.59 4.82 4.57 4.28 4.79 0.56", "O 123 (InGa2) 3.74 5.24 5.69 5.29 5.92 0.63", "O 169 (InGaZn) 3.78 4.87 5.10 4.86 5.26 0.16", "Ga 44 (4 O, was 5 O) 3.89 25.9 27.5 27.5 28.3 0.33", "Ga 25 (4 O) 3.90 -15.9 15.4 15.6 15.9 0.97"]}, "run_times": ["r²SCAN ground state, with core levels and field gradients, in VASP, 2 runs (174 to 175 atoms): 685 to 1,436 s each on 16 vCPUs (AMD EPYC, Intel Xeon).", "LAK ground state, with core levels and field gradients, in VASP (175 atoms): 910 s on 16 vCPUs (AMD EPYC).", "HSE06 ground state, with core levels and field gradients, in VASP (175 atoms): 2,973 s on 16 vCPUs (Intel Xeon)."]}